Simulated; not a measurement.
{"formula": "Pd2Au8Sn", "space_group": "C2/m", "property": "optical response and colour of a metal", "method": {"name": "r²SCAN", "program": "dft", "known_error": "In our tests on 21 metals, its reflectance near 633 nm missed the measured one by 4 percentage points in the median, but by 19 to 28 in copper, TiN and AuAl₂, and in an earlier test by 38 in VN."}, "notes": ["The spectrum is that of independent particles, without local fields or spin–orbit coupling. The free electrons' damping isn't calculated, but taken as 0.1 eV. The transitions between bands are smeared by 0.1 eV, and their lifetimes, which would smooth peaks and dips, are left out.", "A reflectance is a flat surface's at normal incidence, and the colour is that of its mirror reflection in daylight. They and ε are means over polarisations. The film is free-standing and has that mean ε, and the sunlight is AM1.5G. The sphere is far smaller than the wavelength, and a value for a range is a mean over photon energy.", "r²SCAN puts the filled d bands of Au too high, so any transitions from them begin too low, in a true metal by some tenths of an eV.", "The lowest plasmon is taken as the first energy at which ε₁ rises through zero with an ε₂ under 2, or under 5 if that zero is sharp."], "structure": {"cell": {"a": 14.72, "b": 4.162, "c": 6.541, "beta": 106.49}, "sites": [["Pd", "4i", 0.2727, 0, 0.3628], ["Au", "4i", 0.0957, 0, 0.4571], ["Au", "4i", 0.1835, 0, 0.9099], ["Au", "4i", 0.3591, 0, 0.8069], ["Au", "4i", 0.4515, 0, 0.2767], ["Sn", "2a", 0, 0, 0]], "relaxed_in": "r²SCAN", "starting_structure": "a calculated one from the Alexandria database"}, "values": {"unscreened_plasma_energy_of_free_electrons_eV": 6.19, "least_unscreened_plasma_energy_over_polarisations_eV": 5.94, "polarisation_of_plasmon_and_onset": "none, as they are those of the mean ε", "lowest_plasmon_eV": null, "interband_onset_eV": null, "reflectance_percent": {"450 nm": 53, "550 nm": 61, "633 nm": 66, "650 nm": 67}, "permittivity_at_633_nm": {"ε1": -10, "ε2": 14}, "interband_ε2": {"0.5 eV": 98, "0.75 eV": 43, "1 eV": 24, "1.25 eV": 18, "1.5 eV": 16, "2 eV": 13, "3 eV": 9.1, "5 eV": 5.7}, "plasmonic_quality_−ε1/ε2_at_633_nm": 0.71, "colour_CIELAB": {"L*": 83, "a*": 0, "b*": 7, "C*": 7}, "sunlight_absorbed_by_an_opaque_piece_percent": 29, "daylight_through_a_10_nm_film_percent": 31, "width_of_hyperbolic_range_eV": 0.0, "absorption_of_a_small_sphere_in_water_um2_per_um3": {"400 to 700 nm": 23, "700 to 1350 nm": 4.1}, "mean_interband_ε2_from_800_to_2500_nm": 33}, "ground_state": {"method": "r²SCAN", "program": "dft", "energy_above_hull_meV_per_atom": 87, "magnetic_order": "none"}, "notes_on_the_results": {"notes": ["The free electrons' plasma energy is 6.19 eV (6.4 at 43° from a, 6.2 along b and 5.9 at 26° from c). The mean ε₁ first rises through zero at 5.89 eV, but with an ε₂ of 5.0 that is too damped to count as a plasmon. The mean ε has no plasmon up to 24 eV.", "The mean ε₂ of the transitions between bands is already over 1 at 0.3 eV, the lowest energy that is looked at, so no onset is given.", "At 633 nm, depending on the polarisation, the reflectance runs from 63 to 69%, a contrast of 6 points.", "The absorption of a small sphere of it in water has no strong, clear peak between 0.5 and 5 eV, but rises to 73 μm² per μm³ by 5 eV. The sphere's plasmon needs ε₁ near −3.5 and a small ε₂.", "From 5.75 eV to 6.75 eV, ε₁ is negative for one polarisation and positive for another. But to count as hyperbolic it has to be larger in size than ε₂ in both, and no such range is 0.05 eV wide. Within that stretch it comes nearest at 6.60 eV, where ε is −0.16 + 5.0i at 28° from c and 0.16 + 5.0i along b."]}, "run_times": {"this_property": ["r²SCAN single point with independent-particle optics (11 atoms, 360 k-points, 180-point k-mesh for the optics, 170 bands, k·p interpolation between the k-points): 37 s on 16 vCPUs (AMD EPYC)."]}}